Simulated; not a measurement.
{"formula": "LaCo2Al3", "space_group": "Cmcm", "property": "magnetic ordering temperature, exchange couplings and magnons", "method": {"name": "r²SCAN linear response, with a classical Monte Carlo", "program": "The DFT code and UppASD 6.0.2"}, "notes": ["The spins are turned slightly, with all the electrons free to relax, and the energy is mapped on E = −Σ J e·e over pairs of unit vectors, so a positive J favours parallel spins.", "The Curie–Weiss temperature is much rougher than an ordering temperature, and can have the wrong sign where couplings compete.", "A coupling's neighbours are the number of such pairs that an atom of its first site has, on average.", "The remaining notes are on the crystal's structure and ground state.", "r²SCAN puts the magnetic metals Cr, Fe and Co too low in energy beside many of their compounds, so one that has been made can seem unstable, most of all where that element is among its competing phases.", "r²SCAN can give a metal moments that are too large, or that the real one lacks, and can choose the wrong order."], "caution": "Some of these results are doubtful; see the notes after them.", "structure": {"cell": {"a": 10.264, "b": 7.944, "c": 5}, "sites": [["La", "4c", 0, 0.1518, 0.25], ["Co", "8e", 0.2979, 0, 0], ["Al", "4c", 0, 0.5634, 0.25], ["Al", "8g", 0.1974, 0.7737, 0.25]], "relaxed_in": "r²SCAN", "starting_structure": "a calculated one from the Alexandria database"}, "values": {"neel_temperature_K": 298, "mean_field_temperature_K": 817, "curie_weiss_temperature_K": 673, "model_keeps_the_order": true, "magnon_bandwidth_meV": 734, "fastest_magnon_speed_km_per_s": 47, "mean_spins_with_what_they_induce_μB": {"Co": 1.09}, "chief_couplings": [{"pair": "Co–Co", "distance_Å": 2.5, "neighbours": 2, "spins": "parallel", "J_meV": 93.3}, {"pair": "Co–Co", "distance_Å": 4.09, "neighbours": 2, "spins": "opposed", "J_meV": -18.1}, {"pair": "Co–Co", "distance_Å": 4.15, "neighbours": 1, "spins": "opposed", "J_meV": -11.5}, {"pair": "Co–Co", "distance_Å": 4.8, "neighbours": 4, "spins": "opposed", "J_meV": 7.8}, {"pair": "Co–Co", "distance_Å": 4.84, "neighbours": 2, "spins": "opposed", "J_meV": 6.6}, {"pair": "Co–Co", "distance_Å": 5.0, "neighbours": 2, "spins": "parallel", "J_meV": 3.7}]}, "ground_state": {"method": "r²SCAN", "program": "dft", "energy_above_hull_meV_per_atom": 56, "magnetic_order": "antiferromagnetic"}, "notes_on_the_results": {"notes": ["In this calculation it is a metal.", "All of one atom's couplings add up to: Co +211 meV. In such a sum each counts as positive where it favours this order. The model fades them out between 12 and 24 Å, and each sum is of the faded ones, though the chief couplings are given whole. In the model, parallel spins lie 19 meV per spin above this order, with the structure held.", "In the model this order is stable against every small turn, so no spiral, canting or other order lies lower.", "In one direction its order has next to no stiffness, since its layers or chains are hardly coupled or since couplings cancel, and a lone layer or chain of such spins never quite orders. So the Monte Carlo's figure is only an estimate: the temperature at which the order spreads across the finite sample that was simulated, or across one of its layers. Whether and where the real crystal orders would depend on its anisotropy and on quantum fluctuations, which are left out.", "The magnons are from linear spin-wave theory without anisotropy. The long waves' speed in the slowest direction couldn't be settled. The higher magnons would be broadened by the electrons' spin flips. The model holds these small moments at a fixed size, so its magnons may be far off.", "The response is on a k-mesh of 512 points, with a smearing of 0.1 eV.", "Moments this small change their size as they turn, which the model leaves out, so the temperatures may be wrong by a factor of two or more.", "A metal's distant couplings converge slowly. In our test on 142 metals of up to 16 atoms, by the force theorem, a k-mesh 1.5 times as fine, with the couplings faded out by 36 Å, changed the mean-field temperature by a median 1%. It changed those stiffnesses and magnon speeds that we would give as values by a median 3%, and one in ten by over 14%, and it reversed the order's stability against small turns in 9 of the metals."]}, "run_times": {"this_property": ["r²SCAN single point (12 atoms, 90 k-points, spin-polarised, light settings): 27 s on 4 vCPUs (AMD EPYC).", "r²SCAN single point with exchange couplings (12 atoms, 512 k-points, spin-polarised): 10 min on 8 vCPUs (Intel Xeon).", "UppASD, classical Heisenberg Monte Carlo temperature scan with the model's ground state and spin waves (4 spins and 2,264 couplings per cell, supercells of some thousands of spins): 4.3 min on 4 vCPUs (AMD EPYC).", "Together these used 99 vCPU-minutes."]}}